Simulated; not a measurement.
{"formula": "Th3N4", "space_group": "R-3m", "property": "relaxed structure and ground state", "method": {"name": "r²SCAN-L", "program": "VASP 6.6.1", "in_general": "The crystal is relaxed with density functional theory in VASP, a plane-wave PAW code, using r²SCAN-L, a meta-GGA functional that takes the density's Laplacian in place of the orbitals' kinetic energy, with spin. DFT starts from a learned potential's guess (PET-MAD or PET-OMat) where that lies near the starting structure, and from the starting structure too where the guess goes far. A few collinear magnetic orders are tried wherever a moment survives, and the relaxation keeps the starting symmetry unless such an order lowers it. All this is at 0 K, for perfectly ordered crystals, without zero-point energy, spin–orbit coupling, a Hubbard U or long-range dispersion forces. VASP gives the energies, forces and stresses, and our own optimiser moves the atoms and the cell, with the stress corrected for the finite cutoff. With moments it converges badly in VASP at these settings. In our tests on 16 small magnets a tenth of its runs failed, and only four crystals had a result after four or more hours on 16 CPUs. Four elements that it doesn't take here converged in it to energies that seem too low by over 0.1 eV per atom, and a compound could do the same.", "caveats": ["In our tests this functional took one or more elements, which it isn't run on, to energies that seem too low by over 0.1 eV per atom. A compound could do the same."]}, "notes": ["Thorium has no stable isotope, so this crystal is radioactive."], "values": {"volume_Å3_per_atom": 17.02, "density_g_per_cm3": 10.48, "formation_energy_eV_per_atom": -1.796, "band_gap_eV": 1.65, "least_direct_gap_eV": 2.1, "magnetic_order": "none"}, "structure": {"cell": {"a": 3.876, "c": 27.471}, "sites": [["Th", "3a", 0, 0, 0], ["Th", "6c", 0, 0, 0.222], ["N", "6c", 0, 0, 0.1324], ["N", "6c", 0, 0, 0.3771]], "relaxed_in": "r²SCAN-L", "starting_structure": "a measured one from the Crystallography Open Database", "before_relaxation": {"space_group": "R-3m", "cell": {"a": 3.875, "c": 27.39}, "sites": [["Th", "3a", 0, 0, 0], ["Th", "6c", 0, 0, 0.2221], ["N", "6c", 0, 0, 0.132], ["N", "6c", 0, 0, 0.3766]]}}, "measured": ["Measured at an unlisted temperature: a = 3.875 Å and c = 27.390 Å (Bowman and Arnold, Acta Crystallographica B 27, 243, 1971; COD 2107066). The relaxed volume is 0.3% larger. In the measured cell, the relaxed fractional coordinates put every atom within 0.02 Å of its measured place."], "notes_on_the_results": {"notes": ["Relaxed Th₃N₄: space group R-3m, 7 atoms in the primitive cell, 17.02 Å³ per atom, 10.48 g/cm³", "Neighbours: Th1 has 6 N at 2.54 Å and 12 Th (6 at 3.79 and 6 at 3.88 Å) [ThN₆ octahedron, angles 81 to 99°]. Th2 has 7 N (3 at 2.31, 1 at 2.46 and 3 at 2.91 Å) and 12 Th (3 at 3.78, 3 at 3.79 and 6 at 3.88 Å). N1 has 4 Th (3 at 2.31 and 1 at 2.46 Å). N2 has 6 Th (3 at 2.54 and 3 at 2.91 Å).", "Formation energy: −1.796 eV per atom, from fcc Th (space group Fm-3m) and N₂ molecules.", "Magnetism: no moments survive from a start with parallel spins.", "Band gap (r²SCAN-L): 1.65 eV, indirect, from a point near k = (0.31, 0.35, 0.81) to the zone-boundary point k = (0, 0.5, 1). The least direct gap is 2.10 eV, at a point near k = (0.26, 0.37, 1). Here k is in the reciprocal axes of the conventional cell."]}, "run_times": {"this_calculation": ["VASP, r²SCAN-L single point, 2 runs (7 atoms): 81 s (49 k-points, spin-polarised, light settings) and 3.5 min (200 k-points) on 4 vCPUs (AMD EPYC).", "The learned potential PET-OMat, finite-difference Hessian to precondition DFT's relaxation (7 atoms): 6 s on 4 vCPUs (Intel Xeon).", "VASP, r²SCAN-L relaxation (7 atoms, 49 k-points, 4 steps): 11 min on 4 vCPUs (AMD EPYC).", "VASP, r²SCAN-L single point with band energies (7 atoms, 100 k-points, bands at 108 k-points): 5.6 min on 4 vCPUs (AMD EPYC).", "Together these used 86 vCPU-minutes."]}}